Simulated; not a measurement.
{"formula": "MgHf4Rh5", "space_group": "P4/mmm", "property": "Bader charges", "method": {"name": "r²SCAN, with Bader's analysis of the density", "program": "our DFT code", "known_error": "In our tests on over 100 crystals, our DFT code's and VASP's mean charges of an element differed by 0.01 e in the median, and by about 0.3 e at most, in perchlorates, where our DFT code's match a calculation with all the electrons."}, "notes": ["Sites are numbered by element in the order of the structure's list, and are given only where an element's atoms differ by 0.05 e or more.", "A Bader charge is not an oxidation state: in a salt it's usually smaller, and in an alloy it also counts how the atoms share the space.", "Our own script averages the atoms' charges, and gives any maximum of the density on a bond between two like atoms of a non-metal or metalloid to those atoms.", "Electrons between the atoms, as in an electride, count as an atom's unless the density has a maximum there.", "The values leave out spin–orbit coupling."], "values": {"mean_charges_e": {"Mg": 1.57, "Hf": 1.64, "Rh": -1.62}, "charges_of_unlike_sites_e": {"Rh1": -1.61, "Rh2": -1.69, "Rh3": -1.56}, "mean_basin_volumes_Å3": {"Mg": 5.6, "Hf": 13.1, "Rh": 22.1}}, "structure": {"cell": {"a": 3.283, "c": 15.622}, "sites": [["Mg", "1a", 0, 0, 0], ["Hf", "2g", 0, 0, 0.1935], ["Hf", "2g", 0, 0, 0.3987], ["Rh", "1d", 0.5, 0.5, 0.5], ["Rh", "2h", 0.5, 0.5, 0.102], ["Rh", "2h", 0.5, 0.5, 0.2986]], "relaxed_in": "r²SCAN", "starting_structure": "a calculated one from the Alexandria database"}, "ground_state": {"method": "r²SCAN", "program": "our DFT code", "energy_above_hull_meV_per_atom": 47, "magnetic_order": "none"}, "run_times": {"this_property": ["Our DFT code, r²SCAN single point with Bader charges (10 atoms, 512 k-points): 43 s on 4 vCPUs (Intel Xeon)."]}}